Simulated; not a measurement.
{"formula": "NaSnN", "space_group": "P6_3mc", "property": "electric field gradients and quadrupole couplings", "method": {"name": "r²SCAN+rVV10", "program": "dft", "known_error": "In our tests on 74 crystals, 83 quadrupole couplings of various elements lay typically 10% from the measured ones, and within 25% four times in five, though small ones can be far off."}, "notes": ["The gradients are for atoms at rest. Vzz is the tensor's principal value of largest size. A coupling is the size of eQVzz/h, for the isotope's tabulated quadrupole moment Q (Stone, IAEA, INDC(NDS)-0833, 2021).", "Spin–orbit coupling is left out, which can move the gradients at and beside Sn. In our tests it moved some heavy elements' by next to nothing, and Bi's in Bi₂Se₃ by over half.", "The remaining notes are on the crystal's structure and ground state.", "One of its competing phases is an azide, and r²SCAN makes azides too stable beside N₂. So an azide can seem stable though the real one would release energy by giving off N₂.", "The gap in r²SCAN+rVV10 is typically 20 to 30% too narrow, by our tests."], "values": {"sites": {"Na": {"Vzz_1e21_V_per_m2": -0.26, "asymmetry": 0.0, "Vzz_axis": "along c", "isotope": "23Na", "quadrupole_coupling_size_MHz": 0.649, "highest_NQR_line_MHz": 0.324}, "Sn": {"Vzz_1e21_V_per_m2": -21.7, "asymmetry": 0.0}, "N": {"Vzz_1e21_V_per_m2": -1.99, "asymmetry": 0.0, "isotope": "14N", "quadrupole_coupling_size_MHz": 0.985, "highest_NQR_line_MHz": 0.739}}}, "structure": {"cell": {"a": 3.32, "c": 10.806}, "sites": [["Na", "2b", "1/3", "2/3", 0], ["Sn", "2a", 0, 0, 0.2443], ["N", "2b", "1/3", "2/3", 0.6456]], "relaxed_in": "r²SCAN+rVV10", "starting_structure": "a measured one from the Crystallography Open Database"}, "ground_state": {"method": "r²SCAN+rVV10", "program": "dft", "energy_above_hull_meV_per_atom": 0, "magnetic_order": "none"}, "run_times": {"this_property": ["r²SCAN+rVV10 single point with electric field gradients (6 atoms, 484 k-points): 9 s on 4 vCPUs (AMD EPYC)."]}}